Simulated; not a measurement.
{"formula": "Ag4SiO4", "space_group": "P4_2/n", "property": "point defect", "of": {"defect": "interstitial Si"}, "method": {"name": "HSE06 supercell at one k-point, with the atoms held where r²SCAN left them after a search in PBEsol, and corrected for its size", "program": "VASP 6.6.1, with our DFT code for the band gap and the permittivities, and pydefect 0.10.1 for the correction", "known_error": "This sort of defect wasn't checked systematically, but donors' levels deeper than 0.1 eV were 0.3 eV from measured ones on average, and anion vacancies' 0.5 eV."}, "notes": ["Charges from +4 to 0 were calculated, in a supercell of 72 atoms whose images lie 10.5 Å apart. There, at one mean-value k-point, away from Γ, VASP relaxed 19 defect structures with PBEsol, and then, with r²SCAN, the best at each charge that the defect held. A relaxation stops, often at its first step in the second functional, once it is predicted to gain under 4 meV more in the first or 8 meV in the second, and that gain is counted. One that runs out of steps may have up to 50 meV left. The size correction (after Kumagai and Oba) uses a static permittivity of 8.6 to 9.1 by axis.", "Each charge's spin was chosen at a k-point that splits degenerate levels, and in PBEsol unless another came close there, so a higher one may be the true one. Only its likeliest places were calculated, so a lower one may have been missed. Only the nearest neighbours are listed, so longer bonds may be left out.", "The remaining notes are on the crystal's structure and ground state.", "r²SCAN puts Cu's and Ag's filled d levels too high, so such a compound's gap is typically 0.8 to 1.5 eV too narrow, and can close."], "caution": "Some of these results are doubtful; see the notes after them.", "values": {"host_band_gap_eV": 1.85, "stable_charges": null, "transition_levels": [{"charges": "+4/+3", "above_valence_band_eV": 0.4, "below_conduction_band_eV": 1.45}, {"charges": "+3/+2", "above_valence_band_eV": 0.43, "below_conduction_band_eV": 1.42}, {"charges": "+2/0", "above_valence_band_eV": null, "below_conduction_band_eV": null}]}, "structure": {"origin_choice": 2, "cell": {"a": 7.415, "c": 4.758}, "sites": [["Ag", "8g", 0.0733, 0.6389, 0.208], ["Si", "2a", 0.25, 0.25, 0.25], ["O", "8g", 0.0794, 0.1871, 0.0549]], "relaxed_in": "r²SCAN", "starting_structure": "a measured one from the Crystallography Open Database"}, "ground_state": {"method": "r²SCAN", "program": "our DFT code", "energy_above_hull_meV_per_atom": 0, "magnetic_order": "none"}, "notes_on_the_results": {"notes": ["VASP then ran HSE06 on five of the defect's structures and on the perfect cell, with the atoms held. Those are the states that were stable in r²SCAN or might become so, and the hybrid hasn't tested any other charge. The valence-band top is the perfect cell's highest level, moved by r²SCAN's step from its k-point to the true top, and the gap of 1.8 eV is HSE06's by our DFT code.", "As the Fermi level rises through the gap, the defect's charge seems to go from +4 to +3, then +2, then 0. (+4/+3) lies 0.40 eV above the valence-band top and 1.45 eV below the conduction-band bottom. (+3/+2) lies 0.43 eV above the valence-band top and 1.42 eV below the conduction-band bottom. (+2/0) isn't settled: at a charge of +1, no state was found that holds its electron, but with a calculated band mass of 0.83 free-electron masses that would be bound too tightly for a hydrogen-like model. Whatever that state's energy, the charges +2 and 0 cross 1.38 eV above the valence-band top and 0.47 eV below the conduction-band bottom. The charge of 0 may not be stable at all, since the state at a charge of +1 may lie lower. No negative state was found to be stable in the gap.", "Counting from the valence-band top, the study from r²SCAN's energies, in the same gap, has (+4/+3) at 0.33 eV; (+3/+2) at 0.54 eV; (+2/0) at 1.30 eV. Not all of that study's levels are settled.", "At a charge of +2, it has 3 O at 1.61 to 1.72 Å, and one O atom has moved 1.5 Å towards it. At a charge of +3, with one unpaired electron, it has 4 O at 1.64 Å, and 4 Ag atoms have moved 0.8 Å away from it. At a charge of 0, it has 2 O at 1.66 to 1.68 Å, and one Ag atom has moved 1.0 Å away from it. At a charge of +4, it has 4 O at 1.64 Å, and 4 Ag atoms have moved 0.8 Å away from it.", "No run was made at a negative charge, since the search stops where PBEsol shows no level of the defect's own for more electrons, so such a state isn't ruled out.", "These further numbers aren't settled. By HSE06's own states, at +4, +3, +2, +1 and 0, (+2/+1) lies 0.03 eV inside the conduction band.", "The charge +3 is stable by only 0.01 eV, which is within this method's error, so it may not be stable at all."]}, "run_times": {"this_property": ["Our DFT code, r²SCAN single point (18 atoms, 45 k-points): 9 s on 4 vCPUs (AMD EPYC).", "Our DFT code, HSE06 single point with band energies (18 atoms, 54 k-points, bands at 2 k-points): 82 s on 16 vCPUs (AMD EPYC).", "Our DFT code, r²SCAN single point with band energies (18 atoms, 64 k-points, bands at 4 k-points): 10 s on 4 vCPUs (AMD EPYC).", "Our DFT code, r²SCAN DFPT Γ-point phonons, permittivity and Born charges with their ground state (18 atoms, 90 k-points, further k-points of its own for the field's response): 4.6 min on 4 vCPUs (Intel Xeon 6975P-C).", "pydefect, finite-size charge corrections, 22 runs: 2 to 4 s each on 4 vCPUs, summing to 54 s.", "Its runs, timed or not, include those on the perfect crystal, and the semilocal search for the defect's structures."]}}